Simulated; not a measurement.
{"formula": "Ga2SbP", "space_group": "I-42d", "property": "point defect", "of": {"defect": "Fe on Ga's site"}, "method": {"name": "HSE06 supercell at one k-point, with the atoms held where r²SCAN left them after a search in PBEsol, and corrected for its size", "program": "VASP 6.6.1, with our DFT code for the band gap and the permittivities, and pydefect 0.10.1 for the correction", "known_error": "Twelve levels of V to Ni in five semiconductors, none an oxide or halide, lay 0.2 eV too near the valence band on average and up to 0.75."}, "notes": ["Where Fe has a partly filled d or f shell, its levels are less sure, since its structures and spins come from semilocal functionals, and a hybrid too can misplace such a shell.", "Only the nearest neighbours are listed, so longer bonds may be left out.", "The remaining notes are on the crystal's structure and ground state.", "The gap in r²SCAN is typically 20 to 30% too narrow, by our tests.", "With spin–orbit coupling a gap in r²SCAN is usually too narrow, so it needn't be nearer the real one than the gap without."], "caution": "Some of these results are doubtful; see the notes after them.", "values": {"host_band_gap_eV": 1.6, "stable_charges": [0, -1], "transition_levels": [{"charges": "0/-1", "above_valence_band_eV": 0.36, "below_conduction_band_eV": 1.24}]}, "structure": {"cell": {"a": 5.795, "c": 11.494}, "sites": [["Ga", "8d", 0.2872, 0.25, 0.125], ["Sb", "4a", 0, 0, 0], ["P", "4b", 0, 0, 0.5]], "relaxed_in": "r²SCAN", "starting_structure": "a calculated one from the Alexandria database"}, "ground_state": {"method": "r²SCAN", "program": "our DFT code", "energy_above_hull_meV_per_atom": 37, "magnetic_order": "none"}, "notes_on_the_results": {"notes": ["Charges from +1 to −3 were calculated, in a supercell of 48 atoms whose images lie 10.8 Å apart. There, at one mean-value k-point, away from Γ, VASP relaxed 25 defect structures with PBEsol, and then, with r²SCAN, the best at each charge that the defect held. A relaxation stops, often at its first step in the second functional, once it is predicted to gain under 4 meV more in the first or 8 meV in the second, and that gain is counted. One that runs out of steps may have up to 50 meV left. The size correction (after Kumagai and Oba) uses a static permittivity of 14.0.", "VASP then ran HSE06 on four of the defect's structures and on the perfect cell, with the atoms held. Those are the states that were stable in r²SCAN or might become so, with any other spin that lay lowest in PBEsol but that neither of the two could hold, and the hybrid hasn't tested any other charge. The valence-band top is the perfect cell's highest level, moved by r²SCAN's step from its k-point to the true top, and the gap of 1.6 eV is HSE06's by our DFT code. These values leave out spin–orbit coupling, which narrows the ground state's gap by 0.10 eV.", "As the Fermi level rises through the gap, the defect's charge goes from 0 to −1. (0/−1) lies 0.36 eV above the valence-band top and 1.24 eV below the conduction-band bottom. No positive state was found to be stable in the gap.", "Counting from the valence-band top, the study from r²SCAN's energies, in the same gap, has (0/−1) at 0.54 eV; (−1/−2) at 1.31 eV.", "At a charge of −1, with four unpaired electrons and 94% of the atoms' spin on one Fe, it has 2 P at 2.30 Å and 2 Sb at 2.62 Å, where Ga had 2 P at 2.38 Å and 2 Sb at 2.63 Å. At a charge of 0, with five unpaired electrons and 86% of the atoms' spin on one Fe, it has 2 P at 2.33 Å and 2 Sb at 2.64 Å, where Ga had 2 P at 2.38 Å and 2 Sb at 2.63 Å.", "In HSE06 some of the charge is in a band at a charge of +1, so that state is left out.", "At a charge of −1, HSE06 leaves a force of 0.7 eV/Å, net of any in the perfect cell, on an atom, so that state might gain up to some tenths of an eV by relaxing."]}, "run_times": {"this_property": ["Our DFT code, r²SCAN single point (8 atoms, 75 k-points): 10 s on 4 vCPUs (Intel Xeon Platinum 8259CL).", "Our DFT code, HSE06 single point with band energies (8 atoms, 75 k-points, bands at 3 k-points): 62 s on 16 vCPUs (Intel Xeon).", "Our DFT code, r²SCAN single point with band energies (8 atoms, 5×5×5 k-mesh, bands at 4 k-points): 13 s on 4 vCPUs (Intel Xeon Platinum 8259CL).", "Our DFT code, r²SCAN DFPT Γ-point phonons, permittivity and Born charges with their ground state (8 atoms, 147 k-points, 9×9×9 k-mesh for the density and further k-points of its own for the field's response): 66 s on 16 vCPUs (AMD EPYC).", "pydefect, finite-size charge corrections, 30 runs: 2 to 4 s each on 4 vCPUs (Intel Xeon), summing to 87 s.", "Its runs, timed or not, include those on the perfect crystal, and the semilocal search for the defect's structures."]}}